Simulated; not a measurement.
{"formula": "NaPr(SeO4)2", "space_group": "P-1", "property": "point defect", "of": {"defect": "Zr on Pr's site"}, "method": {"name": "r²SCAN supercell at one k-point, searched from several starting structures in PBEsol, relaxed in VASP, given its energies by single points in our DFT code, corrected for its size, and set against HSE06's band edges", "program": "VASP 6.6.1 for the supercells' structures, with our DFT code for their energies, our DFT code for the band edges and the permittivity, and pydefect 0.10.1 for the correction", "known_error": "Twenty donors' levels were 0.15 eV from measured ones on average, but the seven deeper than 0.1 eV were 0.4 off and the worst 1.4; formation energies were 0.5 eV off for Schottky and Frenkel pairs, nearly all in halides, and a like calculation of neutral oxygen vacancies was 0.8 eV off. All those tests but the oxygen vacancies' had VASP's energies for the supercells, and not our DFT code's. The cells weren't relaxed again in our DFT code, which would usually change the energies only slightly. A capture's relaxation and emission peak are more sensitive to that."}, "notes": ["Charges from +1 to −1 were calculated, in a supercell of 72 atoms whose images lie 9.7 Å apart. There, at one mean-value k-point, away from Γ, VASP relaxed eleven defect structures with PBEsol, and then, with r²SCAN, the best at each charge that the defect held. A relaxation stops, often at its first step in the second functional, once it is predicted to gain under 4 meV more in the first or 8 meV in the second, and that gain is counted. One that runs out of steps may have up to 50 meV left. The size correction (after Kumagai and Oba) uses a static permittivity of 6.9 to 9.5 by axis.", "Aligned by the mean electrostatic potential, HSE06's valence-band top lies 0.84 eV below r²SCAN's, and its conduction-band bottom 0.49 eV above r²SCAN's, whose gap is 4.45 eV with the supercell's settings. The 4f electrons of Pr are held in the core, so any band edge, level or trapping that they would bring is left out. Unless it is said below, a deep level stays put while those edges move, so its depth changes by that edge's shift.", "Where Zr has a partly filled d or f shell, its levels are less sure, since r²SCAN misplaces such a shell.", "Each charge's spin was chosen at a k-point that splits degenerate levels, and in PBEsol unless another came close there, so a higher one may be the true one. Only the nearest neighbours are listed, so longer bonds may be left out. HSE06 often makes so wide a gap too narrow, by a few tenths of an eV or, in the widest, by over 2 eV, so levels may lie further from one edge or both than is given, and one just inside the true gap may be missed. The edges' error also passes into the formation energies of charged states, and of those with a shallow or localised carrier.", "The remaining notes are on the crystal's structure and ground state.", "Pr is calculated as trivalent, with its 4f electrons held in the core, so their moment and levels are left out. Its PAW file is pslibrary's, regenerated with an added f projector that was set by agreement with VASP.", "Pr's filled 4f level can really lie above the anions' bands, and narrow the gap greatly.", "The gap in r²SCAN is usually too narrow, unless a real 4f level lies inside it."], "values": {"host_band_gap_eV": 5.78, "stable_charges": [1, -1], "transition_levels": [{"charges": "+1/-1", "above_valence_band_eV": 3.38, "below_conduction_band_eV": 2.41}], "formation_energy_with_fermi_level_at_valence_band_top_eV": {"+1": -0.98, "0": 2.85, "-1": 5.77}, "formation_energy_with_fermi_level_in_mid_gap_eV": 1.91, "growth_for_these_energies": {"chemical_potentials_from_elements_at_0_K_eV": {"Zr": -10.22, "Pr": -9.57}, "in_equilibrium_with": ["solid Na₂SeO₄ from the Materials Project", "solid Pr₂(SeO₃)₃ from the Materials Project", "solid ZrO₂ from the Materials Project", "solid Zr(SeO₃)₂ (structure by analogy)"]}, "capture_of_a_carrier": {"charge_before": -1, "captures": "hole", "zero_phonon_line_eV": 2.93, "relaxation_energy_eV": 1.45, "mean_phonon_energy_meV": 50, "huang_rhys_factor": 29.2, "classical_barrier_to_nonradiative_capture_eV": 0.38, "emission_peak_if_radiative_eV": 1.48, "emission_width_at_300_K_eV": 0.73}}, "structure": {"cell": {"a": 6.611, "b": 7.158, "c": 7.382, "alpha": 80.85, "beta": 82.91, "gamma": 89.58}, "sites": [["Na", "2i", 0.0723, 0.1915, 0.2171], ["Pr", "2i", 0.3566, 0.694, 0.3009], ["Se", "2i", 0.1339, 0.3146, 0.7162], ["Se", "2i", 0.4274, 0.7856, 0.7883], ["O", "2i", 0.0058, 0.8534, 0.3381], ["O", "2i", 0.0327, 0.5161, 0.2613], ["O", "2i", 0.2575, 0.2443, 0.8932], ["O", "2i", 0.2725, 0.7972, 0.9784], ["O", "2i", 0.2859, 0.7865, 0.6201], ["O", "2i", 0.3213, 0.3871, 0.5481], ["O", "2i", 0.4096, 0.0356, 0.2593], ["O", "2i", 0.4358, 0.4052, 0.1812]], "relaxed_in": "r²SCAN", "starting_structure": "a calculated one from the Materials Project"}, "ground_state": {"method": "r²SCAN", "program": "our DFT code", "energy_above_hull_meV_per_atom": 0, "magnetic_order_without_4f_moments": "none"}, "notes_on_the_results": {"notes": ["The formation energies and levels are from single points in our DFT code with r²SCAN, at the same k-point, on the structures that VASP relaxed: the perfect cell's and the defect's at charges of +1, 0 and −1. The elements' energies are our DFT code's too, as the chemical potentials are. The structures, the spins, the orbitals that decide which states count and the relaxation that follows a capture are VASP's. So are r²SCAN's own gap and band edges above, and the energy by which the perfect crystal traps a carrier, which therefore compares only roughly with the energies here. Our DFT code holds the 4f electrons of Pr in the core too, with an f projector that was set by agreement with VASP.", "The level (+1/−1) takes more than one electron at once (negative U), and there the charge 0 lies 0.45 eV higher.", "At a charge of +1, it has 8 O at 2.17 to 2.34 Å, where Pr had 9 O at 2.40 to 2.77 Å (of which 1 O is now 3.25 Å away). At a charge of −1, it has 8 O at 1.88 to 2.51 Å, where Pr had 9 O at 2.40 to 2.77 Å (of which 1 O is now 3.52 Å away), and lies 0.3 Å off the site, and 3 O atoms have moved 0.6 to 0.8 Å off their sites.", "By these energies the crystal can't form from O₂ at 1000 K and 1 bar (−1.10 eV for O), so the growth that needs the least of that gas is taken, whether or not it is the best. The competing phases have Pr only as trivalent, so a real phase with another valence could raise the defect's least cost.", "At a charge of −1 the defect can capture a hole from the valence-band top, which frees 2.93 eV. The atoms then move, by 4.6 amu^½ Å in mass-weighted distance, and give 1.45 eV to phonons, so the emission peaks at 1.48 eV. Of that relaxation, 0.35 eV is the correction for the cell's size, mostly for the ions' polarisation beyond it. The motion and its forces are only those within the cell. By the forces that set off that motion, the phonons' mean energy is 50 meV, and so the Huang–Rhys factor is 29. That makes the band 0.63 eV wide at half its height in the cold, and 0.73 eV at 300 K. The two states' parabolas cross 0.38 eV up, which is the classical barrier to capture without light. Any error in HSE06's gap passes into these energies. This capture is at the level (0/−1), 2.93 eV above the valence-band top and 2.85 eV below the conduction-band bottom. That isn't among the levels above, since the state at a charge of 0 misses being stable by 0.45 eV where it comes nearest. In that state, with one unpaired electron and 86% of the atoms' spin on two O and one Se, it has 8 O at 2.10 to 2.40 Å, where Pr had 9 O at 2.40 to 2.77 Å (of which 1 O is now 3.42 Å away). Stiff modes rule the phonons' mean energy, so the Huang–Rhys factor is a lower bound. This isn't the light of a transition within Zr's own d or f shells, which wasn't calculated. The hole is taken from its band's edge, though by this method it first traps itself in this crystal, by 0.90 eV, which would lower the zero-phonon line by as much. In our tests in GaN, this method's emission peaks were 0.15 to 0.9 eV too low.", "With the Fermi level less than 0.98 eV above the valence-band top, or less than 0.01 eV below the conduction-band bottom, its energy is below zero, so it would form until it had pushed the Fermi level back."]}, "run_times": {"this_property": ["Our DFT code, r²SCAN single point (24 atoms, 36 k-points): 24 s on 4 vCPUs (AMD EPYC).", "Our DFT code, HSE06 single point (24 atoms, 16 k-points): 1.8 min on 16 vCPUs (AMD EPYC).", "Our DFT code, r²SCAN single point with band energies (24 atoms, 60 k-points, bands at 4 k-points): 10 s on 16 vCPUs (AMD EPYC).", "Our DFT code, r²SCAN DFPT Γ-point phonons, permittivity and Born charges with their ground state (24 atoms, 36 k-points, 4×4×4 k-mesh for the field's response in a reduced basis): 30 min on 16 vCPUs (AMD EPYC).", "pydefect, finite-size charge corrections, 11 runs: 2 to 3 s each on 4 vCPUs (AMD EPYC), summing to 24 s.", "Our DFT code, r²SCAN single point, 4 runs (72 atoms, 1 k-point): from 10 s (charged cell) to 24 s (spin-polarised) on 16 vCPUs (Intel Xeon), summing to 62 s.", "Its runs, timed or not, include those on the perfect crystal, and any on an element, but not those behind its hull of competing phases."]}}